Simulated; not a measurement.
{"formula": "C18H10FeN4", "space_group": "P-1", "property": "refractive index and optical absorption", "method": {"name": "r²SCAN+rVV10 by independent particles, moved to HSE06's gap, without excitons, local fields, phonons or spin–orbit coupling", "program": "dft"}, "notes": ["The onsets rest on HSE06's gap, which is too narrow in such crystals, and leave out excitons, which lower a real edge and so take back much of that error, or reverse it. In our two tests, that gap lay 0.3 and 0.4 eV above the measured edge of absorption.", "Coordinates of k are in the reciprocal axes of the conventional cell."], "caution": "Some of these results are doubtful; see the notes after them.", "structure": {"cell": {"a": 8.411, "b": 9.53, "c": 9.693, "alpha": 71.72, "beta": 91.19, "gamma": 74.31}, "sites": [["Fe", "2i", 0.2258, 0.386, 0.3351], ["C", "2i", 0.0126, 0.5002, 0.1978], ["C", "2i", 0.0749, 0.7967, 0.8236], ["C", "2i", 0.077, 0.2337, 0.1571], ["C", "2i", 0.1062, 0.9287, 0.842], ["C", "2i", 0.1109, 0.3742, 0.1546], ["C", "2i", 0.1097, 0.6025, 0.1922], ["C", "2i", 0.1673, 0.3175, 0.5455], ["C", "2i", 0.2177, 0.6924, 0.7992], ["C", "2i", 0.2147, 0.1214, 0.1254], ["C", "2i", 0.2128, 0.8974, 0.3354], ["C", "2i", 0.2562, 0.1868, 0.509], ["C", "2i", 0.2689, 0.4185, 0.5286], ["C", "2i", 0.2678, 0.5415, 0.1504], ["C", "2i", 0.2717, 0.4005, 0.1292], ["C", "2i", 0.2762, 0.9696, 0.2053], ["C", "2i", 0.4116, 0.875, 0.1589], ["C", "2i", 0.4128, 0.2068, 0.4679], ["C", "2i", 0.4207, 0.3501, 0.4808], ["N", "2i", 0.1384, 0.0337, 0.8586], ["N", "2i", 0.1594, 0.8398, 0.4402], ["N", "2i", 0.3381, 0.6105, 0.78], ["N", "2i", 0.4803, 0.1996, 0.8823], ["H", "2i", 0.043, 0.3378, 0.5764], ["H", "2i", 0.0684, 0.7084, 0.2173], ["H", "2i", 0.1126, 0.483, 0.7736], ["H", "2i", 0.2085, 0.0927, 0.5074], ["H", "2i", 0.2353, 0.5292, 0.5453], ["H", "2i", 0.2775, 0.1649, 0.0314], ["H", "2i", 0.3716, 0.5887, 0.1424], ["H", "2i", 0.376, 0.3278, 0.097], ["H", "2i", 0.507, 0.1309, 0.4289], ["H", "2i", 0.4792, 0.5999, 0.5495]], "relaxed_in": "r²SCAN+rVV10", "starting_structure": "a measured one from the Crystallography Open Database"}, "values": {"refractive_index_at_long_wavelengths": 1.92, "electronic_permittivity": 3.69, "refractive_index_at_589_nm": 2.38, "refractive_index_at_589_nm_by_polarisation": {"at 28° from c": 2.1, "at 35° from a": 1.99, "at 17° from b": 2.92}, "birefringence_at_long_wavelengths": 0.175, "birefringence_at_589_nm": 0.932, "abbe_number": null, "onset_of_direct_absorption_at_1_per_μm_eV": 2.02, "onset_above_band_gap_eV": 0.01, "onset_of_direct_absorption_at_10_per_μm_eV": 2.07, "direct_absorption_at_589_nm_per_μm": 15, "efficiency_of_an_ideal_solar_cell_0.5_μm_thick_by_direct_absorption_percent": 13.4}, "ground_state": {"method": "r²SCAN+rVV10", "program": "dft", "energy_above_hull_meV_per_atom": 375, "magnetic_order": "none"}, "notes_on_the_results": {"notes": ["The shift to HSE06's gap, of 1.08 eV, is probably set by d or f levels. It would then be false for the other transitions, and this spectrum far from the real one.", "Every transition is moved up by 1.08 eV, which makes the least direct gap 2.02 eV, as in HSE06. That is also its band gap, to within 0.02 eV.", "The transition across r²SCAN+rVV10's least direct gap, at the zone-boundary point k = (0, 0, 0.5), is forbidden or nearly so: its Kane energy 2|p|²/m is under 0.01 eV. The first transition at that point whose mean Kane energy is 1 eV or more lies 2.41 eV higher. But absorption is strong just above that gap, so the transition across the least direct gap doesn't describe the edge.", "Some polarisation reaches 1 per μm at 2.02 eV, and each has done so by 3.43 eV. But they don't all reach it at once until 3.62 eV.", "Up to 9 eV, the mean ε₂, smoothed by 0.1 eV, has 6 peaks, of which the lowest in energy and the most prominent are 2.1 at 2.1 eV, 3.6 at 4.6 eV, 3.4 at 6.2 eV and 4.4 at 8.9 eV.", "Light of 589 nm lies above the direct gap, so the index there is the real part of a complex one, which we haven't tested and which can change fast with the wavelength. The mean index doesn't rise from 656 nm to 486, where it is 2.15 and 1.82, so it has no Abbe number.", "The mean indices, the absorption, its onsets and the efficiency are from n and k averaged over the three principal polarisations, whose permittivities are the eigenvalues of the complex tensor. The electronic permittivity is the mean of those eigenvalues in the static limit, and so needn't be the mean index squared. At 589 nm the three polarisations have indices of 1.97, 2.28 and 2.89, and coefficients 4πk/λ of 0.78, 6.8 and 36 per μm. The principal polarisations aren't all linear here, so their indices differ from those of linear ones, which give the birefringence. The onsets that are given for single polarisations are for linear ones, which needn't be these. Where the polarisations differ much, a real film or powder can be far from their mean, depending on its grains' size and orientation.", "Sunlight (AM1.5G) offers 14.4 mA/cm² above the band gap of 2.01 eV, of which a film 500 nm thick on a mirror, with no reflection at its front, absorbs 8.6. With only the radiative loss of a perfect absorber with that gap, a film's efficiency would be 13.4%. That is as uncertain as the absorption near the edge.", "The shift exceeds the gap that it corrects, so the strength of the absorption near the edge is uncertain.", "If this gap lies between the filled and the empty d levels of Fe, HSE06 may overstate it, since in pyrite it sets such levels over 1 eV farther apart than GW does (Zhang and Jiang, 2021, Front. Chem. 9, 747972). The onsets would then be too high, and the index too low.", "The remaining notes are on the crystal's structure and ground state.", "Its volume ends 8% smaller than in the measured structure from which it began. The calculation leaves out thermal and zero-point expansion.", "In our tests on crystals of molecules, so narrow a gap in r²SCAN+rVV10 was typically 40 to 50% narrower than HSE06's."], "on_the_method": {"known_error": "In our test on pyrite, in which so large a shift was set by d levels, this method put the edge of absorption over 1 eV too high."}}, "run_times": {"this_property": ["HSE06 single point with band energies (66 atoms, 18 k-points, bands at 6 k-points): 60 s on 32 vCPUs (Intel Xeon).", "r²SCAN+rVV10 single point with independent-particle optics (66 atoms, 60 k-points, 294 bands, k·p interpolation between the k-points): 75 s on 16 vCPUs (AMD EPYC).", "r²SCAN+rVV10 single point with independent-particle optics (66 atoms, 60 k-points, 1 k-point for the optics, 90 empty bands): 41 s on 16 vCPUs (AMD EPYC).", "Together these used 63 vCPU-minutes."]}}